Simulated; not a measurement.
{"formula": "Mg2Ag3Au3", "space_group": "Immm", "property": "Bader charges", "method": {"name": "r²SCAN, with Bader's analysis of the density", "program": "our DFT code", "known_error": "In our tests on over 100 crystals, our DFT code's and VASP's mean charges of an element differed by 0.01 e in the median, and by about 0.3 e at most, in perchlorates, where our DFT code's match a calculation with all the electrons."}, "notes": ["Sites are numbered by element in the order of the structure's list, and are given only where an element's atoms differ by 0.05 e or more.", "A Bader charge is not an oxidation state: in a salt it's usually smaller, and in an alloy it also counts how the atoms share the space.", "Our own script averages the atoms' charges, and gives any maximum of the density on a bond between two like atoms of a non-metal or metalloid to those atoms.", "Electrons between the atoms, as in an electride, count as an atom's unless the density has a maximum there.", "The values leave out spin–orbit coupling."], "structure": {"cell": {"a": 4.799, "b": 4.792, "c": 12.187}, "sites": [["Mg", "4i", 0, 0, 0.2529], ["Ag", "2a", 0, 0, 0], ["Ag", "4j", 0.5, 0, 0.3769], ["Au", "2c", 0.5, 0.5, 0], ["Au", "4j", 0.5, 0, 0.1335]], "relaxed_in": "r²SCAN", "starting_structure": "a calculated one from the Alexandria database"}, "values": {"mean_charges_e": {"Mg": 1.61, "Ag": -0.21, "Au": -0.87}, "charges_of_unlike_sites_e": {"Ag1": 0.0, "Ag2": -0.31, "Au1": -0.44, "Au2": -1.08}, "mean_basin_volumes_Å3": {"Mg": 5.7, "Ag": 19.1, "Au": 23.8}}, "ground_state": {"method": "r²SCAN", "program": "our DFT code", "energy_above_hull_meV_per_atom": 65, "magnetic_order": "none"}, "run_times": {"this_property": ["Our DFT code, r²SCAN single point with Bader charges (8 atoms, 768 k-points): 43 s on 16 vCPUs (AMD EPYC)."]}}